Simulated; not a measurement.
{"formula": "SrZnF5", "space_group": "C2/c", "property": "electric field gradients and quadrupole couplings", "method": {"name": "r²SCAN", "program": "dft", "known_error": "In our tests on 74 crystals, none a known magnet or with a U, 83 quadrupole couplings lay typically 10% from the measured ones, but small ones can be far off, and in four salts with nearly degenerate d orbitals Fe's Mössbauer splittings were mostly 1.6 to 3 times too large."}, "notes": ["The gradients are for atoms at rest. Vzz is the tensor's principal value of largest size. A coupling is the size of eQVzz/h, for the isotope's tabulated quadrupole moment Q (Stone, IAEA, INDC(NDS)-0833, 2021). A site's number counts its element's sites in the structure's order.", "The gradients are those of the magnetic state, whose order, uneven filling of the orbitals or slight distortion can give a site a gradient or an asymmetry that the structure's symmetry forbids. Where it makes a site's atoms differ, the largest is given. An NQR line leaves out the hyperfine field of that order, which would split it.", "The remaining notes are on the crystal's structure and ground state.", "r²SCAN can choose the wrong magnetic order, or give one to a crystal that really has none."], "caution": "The crystal's structure or ground state is in some doubt; see the notes after the results.", "structure": {"cell": {"a": 9.33, "b": 6.565, "c": 8.013, "beta": 115.43}, "sites": [["Sr", "4e", 0, 0.4487, 0.25], ["Zn", "4a", 0, 0, 0], ["F", "4e", 0, 0.069, 0.25], ["F", "8f", 0.008, 0.291, 0.9721], ["F", "8f", 0.2166, 0.013, 0.6098]], "relaxed_in": "r²SCAN", "starting_structure": "a calculated one from the Alexandria database"}, "values": {"sites": {"Sr": {"Vzz_1e21_V_per_m2": 3.08, "asymmetry": 0.57, "isotope": "87Sr", "quadrupole_coupling_size_MHz": 22.7, "highest_NQR_line_MHz": 3.68}, "Zn": {"Vzz_1e21_V_per_m2": 7.85, "asymmetry": 0.54, "Vzz_axis": "towards a neighbouring F", "isotope": "67Zn", "quadrupole_coupling_size_MHz": 23.1, "highest_NQR_line_MHz": 6.6}, "F1": {"Vzz_1e21_V_per_m2": 11.1, "asymmetry": 0.41}, "F2": {"Vzz_1e21_V_per_m2": 11.8, "asymmetry": 0.27}, "F3": {"Vzz_1e21_V_per_m2": 19.7, "asymmetry": 0.02}}}, "ground_state": {"method": "r²SCAN", "program": "dft", "energy_above_hull_meV_per_atom": 59, "magnetic_order": "antiferromagnetic"}, "notes_on_the_results": {"notes": ["The remaining notes are on the crystal's structure and ground state.", "In r²SCAN, a gap as narrow as this crystal's is often half the real one, or less."]}, "run_times": {"this_property": ["r²SCAN single point with electric field gradients (28 atoms, 192 k-points, spin-polarised): 2.0 min on 16 vCPUs (AMD EPYC)."]}}